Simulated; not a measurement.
{"formula": "Ca2MgAu7", "space_group": "P-4m2", "property": "plasma frequency and Fermi velocity", "method": {"name": "r²SCAN", "program": "The DFT code and BoltzTraP2 26.3.1", "known_error": "In our tests on 28 metals, its plasma frequencies missed the measured ones by 13% in the median and were mostly too high, most of all in the magnets Fe and FeSn, at 1.7 and 2.6 times the measured."}, "notes": ["BoltzTraP2 interpolated the bands from 266 irreducible k-points. The sums over the Fermi surface are at 300 K, without spin–orbit coupling. The plasma frequency is Drude's, unscreened. All electrons are taken to have one mean free path λ, which isn't calculated. Correlations that make electrons heavier are left out."], "values": {"plasma_frequency_eV": 4.84, "rms_fermi_velocity_1e5_m_per_s": 7.33, "resistivity_times_mean_free_path_1e-16_ohm_m2": 17.0, "lowest_plasma_frequency_eV": 4.62, "highest_plasma_frequency_eV": 5.25, "resistivity_times_mean_free_path_along_best_axis_1e-16_ohm_m2": 13.6, "resistivity_times_mean_free_path_along_worst_axis_1e-16_ohm_m2": 19.4}, "structure": {"cell": {"a": 3.972, "c": 13.448}, "sites": [["Ca", "2g", 0, 0.5, 0.2568], ["Mg", "1a", 0, 0, 0], ["Au", "1b", 0.5, 0.5, 0], ["Au", "1c", 0.5, 0.5, 0.5], ["Au", "1d", 0, 0, 0.5], ["Au", "2g", 0, 0.5, 0.6512], ["Au", "2g", 0, 0.5, 0.8516]], "relaxed_in": "r²SCAN", "starting_structure": "a calculated one from the Alexandria database"}, "ground_state": {"method": "r²SCAN", "program": "dft", "energy_above_hull_meV_per_atom": 66, "magnetic_order": "none"}, "notes_on_the_results": {"notes": ["The plasma frequency is 4.62 eV in the ab plane and 5.25 along c, with a root mean square of 4.84. On their own k-mesh, these sums have 0.35 states per eV and atom at the Fermi level.", "The resistivity times λ is 19.4 × 10⁻¹⁶ Ω m² in the ab plane and 13.6 along c, with a harmonic mean of 17.0."]}, "run_times": {"this_property": ["r²SCAN single point with band energies (10 atoms, 196 k-points, bands at 56 k-points): 37 s on 4 vCPUs (AMD EPYC).", "r²SCAN single point with band energies, 4 runs (10 atoms, 196 k-points): from 17 s (bands at 266 k-points) to 27 s (bands at 320 k-points) on 16 vCPUs (AMD EPYC), summing to 85 s.", "BoltzTraP2, band interpolation and Boltzmann transport, 3 runs (10 atoms, 8 bands): from 11 s (110 irreducible k-points) to 17 s (266 irreducible k-points) on 4 vCPUs (Intel Xeon), summing to 42 s.", "Together these used 28 vCPU-minutes."]}}